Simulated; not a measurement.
{"formula": "GaSbTe2", "space_group": "R-3m", "property": "relaxed structure and formation energy", "method": {"name": "r²SCAN+rVV10", "program": "dft"}, "notes": ["A learned potential took the relaxation's first steps, and DFT finished it. No distortion of lower symmetry was looked for, except any that an order of spins or orbitals brings, so the crystal may be unstable against one.", "The values with spin–orbit coupling rest on a further run, with no atom moved. All the others leave it out.", "The hull is built from a list of measured and predicted phases of these elements, in the same method. Most of those were relaxed by a learned potential and then loosely by DFT, which in a few left the potential's cell as it was.", "Our list of phases has no other structure of this formula, so none was compared."], "caution": "Some of these results are doubtful; see the notes after them.", "values": {"formation_energy_eV_per_atom": -0.13, "energy_above_hull_meV_per_atom": 136, "cohesive_energy_eV_per_atom": 2.84, "band_gap_eV": 0.0, "states_at_fermi_level_per_eV_per_atom": 0.03, "unenhanced_sommerfeld_coefficient_mJ_per_K2_per_mol_of_atoms": 0.08, "density_g_per_cm3": 6.44, "volume_Å3_per_atom": 28.8, "magnetic_order": "none", "formation_energy_with_spin_orbit_eV_per_atom": -0.124, "band_gap_with_spin_orbit_eV": 0.0, "states_at_fermi_level_with_spin_orbit_per_eV_per_atom": 0.04, "dimensions_of_bonding": 3, "is_polar": false, "nearest_neighbours_Å": {"Ga–Te": 3.04, "Sb–Te": 3.1}, "neighbours": {"Ga": "6 Te at 3.04 Å [GaTe₆ octahedron]", "Sb": "6 Te at 3.10 Å [SbTe₆ octahedron]", "Te": "3 Ga at 3.04 Å and 3 Sb at 3.10 Å"}, "lowest_mixture_of_other_formulas": [{"formula": "Ga7Te10", "space_group": "R32", "share_of_atoms": 0.607, "formation_energy_eV_per_atom": -0.388, "structure_is_from": "the Materials Project"}, {"formula": "Sb8Te9", "space_group": "R-3m", "share_of_atoms": 0.27, "formation_energy_eV_per_atom": -0.115}, {"formula": "Sb", "share_of_atoms": 0.123}], "energy_above_that_mixture_meV_per_atom": 136}, "structure": {"cell": {"a": 4.338, "c": 21.203}, "sites": [["Ga", "3a", 0, 0, 0], ["Sb", "3b", 0, 0, 0.5], ["Te", "6c", 0, 0, 0.2525]], "relaxed_in": "r²SCAN+rVV10", "before_relaxation": {"source": "a calculated one from the Alexandria database", "space_group": "R-3m", "cell": {"a": 4.405, "c": 21.642}, "sites": [["Ga", "3a", 0, 0, 0], ["Sb", "3b", 0, 0, 0.5], ["Te", "6c", 0, 0, 0.25]]}}, "notes_on_the_results": {"notes": ["The states at the Fermi level are averaged over about 0.1 eV. Its bands overlap so little that this average may be what gives it most of them, so they and the Sommerfeld coefficient are only rough.", "Through its 6 Te, Ga shares edges with 6 Ga and 6 Sb, and corners with 6 Sb. Through its 6 Te, Sb shares edges with 6 Ga and 6 Sb, and corners with 6 Ga.", "The formation energy is relative to α-Ga, rhombohedral Sb and trigonal Te.", "The relaxed crystal is itself among the listed phases, one built by analogy with a form of TlSbTe₂.", "No moments survive from a start with parallel spins.", "It has no gap, as the valence and conduction bands overlap, by at least 0.11 eV.", "With spin–orbit coupling it has no gap, as the valence and conduction bands overlap by at least 0.08 eV. Without it there is none, as they overlap by at least 0.11 eV. The two overlaps come from different k-points, so a change in them needn't all be the coupling's.", "Its bands, in r²SCAN+rVV10, touch or overlap only slightly, and that functional can close a real gap."], "on_the_method": {"known_error": "On compounds with a large volume per atom in our tests, it missed measured formation enthalpies by 0.06 eV per atom and volumes by 1.7% on average. Its competing phases and elements may have used any of our builds. Put on one zero, their energies agreed within 0.13 meV per atom in nine of ten, but about one magnetic run in fifty ended in another state."}}, "run_times": {"relaxation_and_ground_state": ["The learned potential PET-MAD, first guess at the structure, which DFT may not use (4 atoms): 12 s on 4 vCPUs (AMD EPYC).", "r²SCAN+rVV10 single point, 3 runs (4 atoms): from 5 s (256 k-points, light settings) to 9 s (108 k-points, spin-polarised) on 4 vCPUs (AMD EPYC), summing to 22 s.", "r²SCAN+rVV10 relaxation (4 atoms, 392 k-points, 5 steps): 16 s on 4 vCPUs (AMD EPYC).", "r²SCAN+rVV10 relaxation (4 atoms, 2,048 k-points, 4 steps): 13 s on 16 vCPUs (AMD EPYC).", "r²SCAN+rVV10 single point with band energies, 3 runs (4 atoms, 500 k-points): from 8 s (bands at 37 k-points) to 12 s (bands at 213 k-points) on 4 vCPUs (AMD EPYC), summing to 29 s.", "r²SCAN+rVV10 single point with band energies (4 atoms, 500 k-points, bands at 663 k-points): 9 s on 16 vCPUs (AMD EPYC).", "r²SCAN+rVV10 single point with density of states (4 atoms, 1,323 k-points): 15 s on 4 vCPUs (AMD EPYC).", "r²SCAN+rVV10+SOC single point with density of states (4 atoms, 1,323 k-points): 18 s on 16 vCPUs (Intel Xeon).", "r²SCAN+rVV10+SOC single point with band energies (4 atoms, 1,323 k-points, bands at 11 k-points): 11 s on 16 vCPUs (AMD EPYC).", "Together these used 20 vCPU-minutes."]}}